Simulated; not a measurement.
{"formula": "BaCu6P4", "space_group": "I4/mmm", "property": "optical response and colour of a metal", "method": {"name": "r²SCAN", "program": "dft", "known_error": "In our tests on 21 metals, its reflectance near 633 nm missed the measured one by 4 percentage points in the median, but by 19 to 28 in copper, TiN and AuAl₂, and in an earlier test by 38 in VN."}, "notes": ["The spectrum is that of independent particles, without local fields or spin–orbit coupling. The free electrons' damping isn't calculated, but taken as 0.1 eV. The transitions between bands are smeared by 0.1 eV, and their lifetimes, which would smooth peaks and dips, are left out.", "A reflectance is a flat surface's at normal incidence, and the colour is that of its mirror reflection in daylight. They and ε are means over polarisations. The film is free-standing and has that mean ε, and the sunlight is AM1.5G. The sphere is far smaller than the wavelength, and a value for a range is a mean over photon energy. The dip is the lowest clear local minimum from 390 to 750 nm, and its place is only rough.", "r²SCAN puts the filled d bands of Cu too high, so any transitions from them begin too low, in a true metal by some tenths of an eV.", "The lowest plasmon is taken as the first energy at which ε₁ rises through zero with an ε₂ under 2, or under 5 if that zero is sharp. The strongest peak of energy loss can lie far higher."], "values": {"unscreened_plasma_energy_of_free_electrons_eV": 4.47, "least_unscreened_plasma_energy_over_polarisations_eV": 2.46, "polarisation_of_plasmon_and_onset": "across c", "lowest_plasmon_eV": 2.21, "interband_onset_eV": null, "width_of_clear_window_above_plasmon_eV": 0.0, "reflectance_percent": {"450 nm": 16, "550 nm": 23, "633 nm": 76, "650 nm": 80}, "permittivity_at_633_nm": {"ε1": -4.7, "ε2": 1.7}, "dip_in_reflectance": {"wavelength_nm": 520, "reflectance_percent": 11}, "interband_ε2": {"0.5 eV": 58, "0.75 eV": 35, "1 eV": 31, "1.25 eV": 17, "1.5 eV": 9.4, "2 eV": 1.4, "3 eV": 2.8, "5 eV": 9.5}, "plasmonic_quality_−ε1/ε2_at_633_nm": 2.8, "colour_CIELAB": {"L*": 64, "a*": 41, "b*": 29, "C*": 50}, "sunlight_absorbed_by_an_opaque_piece_percent": 39, "daylight_through_a_10_nm_film_percent": 81, "width_of_hyperbolic_range_eV": 0.0, "absorption_of_a_small_sphere_in_water_um2_per_um3": {"400 to 700 nm": 30, "700 to 1350 nm": 5.1}, "mean_interband_ε2_from_800_to_2500_nm": 28}, "structure": {"cell": {"a": 3.894, "c": 23.444}, "sites": [["Ba", "2a", 0, 0, 0], ["Cu", "4d", 0, 0.5, 0.25], ["Cu", "8g", 0, 0.5, 0.1335], ["P", "4e", 0, 0, 0.1934], ["P", "4e", 0, 0, 0.419]], "relaxed_in": "r²SCAN", "starting_structure": "a calculated one from the Alexandria database"}, "ground_state": {"method": "r²SCAN", "program": "dft", "energy_above_hull_meV_per_atom": 42, "magnetic_order": "none"}, "notes_on_the_results": {"notes": ["The free electrons' plasma energy is 4.47 eV (5.2 across c and 2.5 along c). The plasmon is given for light polarised across c, where the crystal conducts best. With the transitions between bands, the lowest plasmon lies at 2.21 eV, where that polarisation's ε₁ rises through zero and ε₂, with the free electrons' part, is 2.0. By axis, the lowest plasmons are: 2.21 eV across c and 2.32 eV (a zero at 0.31 eV is too damped) along c.", "Up to 8 eV, the mean ε₂ of the transitions between bands has a local peak of 15 at 4.4 eV. For light polarised across c, the ε₂ of the transitions between bands is already over 1 at 0.3 eV, the lowest energy that is looked at, so no onset is given. It is over 1 at the plasmon, so no clear window, in which it would stay under 1, opens there.", "At 633 nm, by axis, ε is −3.8 + 1.9i across c and −6.5 + 1.2i along c. Depending on the polarisation, it reflects 70% across c and 88% along c, a contrast of 18 points.", "Between 0.5 and 5 eV, a small sphere of it in water absorbs with its most prominent peak at 2.08 eV, where its cross-section for each volume is 106 μm² per μm³ and ε is −3.7 + 1.1i for the polarisation that absorbs most. The sphere's plasmon needs ε₁ near −3.5 and a small ε₂.", "From 4.48 eV to 4.75 eV, ε₁ is negative for one polarisation and positive for another, and that is the widest of several such stretches. But to count as hyperbolic it has to be larger in size than ε₂ in both, and no such range is 0.05 eV wide. Within that stretch it comes nearest at 4.63 eV, where ε is −1.8 + 12i across c and 1.9 + 13i along c."]}, "run_times": {"this_property": ["r²SCAN single point with independent-particle optics (11 atoms, 324 k-points, 162-point k-mesh for the optics, 133 bands, k·p interpolation between the k-points): 97 s on 4 vCPUs (AMD EPYC)."]}}